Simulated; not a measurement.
{"formula": "Dy2GeI2", "space_group": "P-3m1", "property": "refractive index and optical absorption", "method": {"name": "r²SCAN+rVV10 by independent particles, moved to HSE06's gap, without excitons, local fields, phonons or spin–orbit coupling", "program": "our DFT code", "known_error": "In our test on PbTe, whose gap spin–orbit coupling nearly closes, this method falsely made it a solar cell of 28% efficiency."}, "notes": ["Local fields would lower the index and the absorption most for light polarised perpendicular to its layers. In our tests on four layered semiconductors, that index less the one within the layers was 0.2 to 0.6 too high, so a large birefringence may be half the real one, and a small one many times too small or of the wrong sign. If p, d or f levels of I form a band edge, spin–orbit coupling mixes them, which can shrink the spread between polarisations. The 4f electrons of Dy are held in the core, so every transition from or to them is missing, and the real crystal can absorb light below these onsets.", "The remaining notes are on the crystal's structure and ground state.", "Dy is calculated as trivalent, with its 4f electrons held in the core, so their moment and levels are left out. Its PAW file is pslibrary's, regenerated with an added f projector that was set by agreement with VASP.", "Dy is really divalent in salts such as its diiodide, but is held trivalent here. So this crystal may really lie above a mixture that holds Dy²⁺.", "With spin–orbit coupling a gap in r²SCAN+rVV10 is usually too narrow, so it needn't be nearer the real one than the gap without.", "The ground state's values with spin–orbit coupling are our DFT code's without it, plus the changes that VASP finds in r²SCAN, since our DFT code can't add it with our PAW files that hold 4f electrons in the core."], "caution": "Some of these results are doubtful; see the notes after them.", "values": {"refractive_index_at_long_wavelengths": 3.4, "electronic_permittivity": 11.5, "refractive_index_at_589_nm": 2.64, "refractive_index_at_589_nm_by_polarisation": {"across c": 2.49, "along c": 3.26}, "birefringence_at_long_wavelengths": 0.865, "birefringence_at_589_nm": 0.773, "abbe_number": null, "onset_of_direct_absorption_at_1_per_μm_eV": 0.89, "onset_above_band_gap_eV": 0.45, "onset_of_direct_absorption_at_10_per_μm_eV": 0.94, "direct_absorption_at_589_nm_per_μm": 32, "efficiency_of_an_ideal_solar_cell_0.5_μm_thick_by_direct_absorption_percent": 8.7}, "structure": {"cell": {"a": 4.198, "c": 10.565}, "sites": [["Dy", "2d", "1/3", "2/3", 0.1464], ["Ge", "1a", 0, 0, 0], ["I", "2d", "1/3", "2/3", 0.6648]], "relaxed_in": "r²SCAN+rVV10", "starting_structure": "a calculated one from the Alexandria database"}, "ground_state": {"method": "r²SCAN+rVV10", "program": "our DFT code", "energy_above_hull_meV_per_atom": 0, "magnetic_order_without_4f_moments": "none"}, "notes_on_the_results": {"notes": ["Spin–orbit coupling takes much of r²SCAN+rVV10's gap, so this spectrum, which lacks it, may be far from the real one.", "Every transition is moved up by 0.23 eV, which makes the least direct gap 0.89 eV, as in HSE06. The band gap in HSE06 is 0.44 eV, and without phonons nothing is absorbed between the two.", "The transition across r²SCAN+rVV10's least direct gap, at M, is allowed: its Kane energy 2|p|²/m is 1.47 eV, as a mean over polarisations (2.2 across c and 0.00 along c).", "Some polarisation reaches 1 per μm at 0.89 eV, and at 1.39 eV all of them do, a spread of 0.50 eV. By axis, it is first reached at 0.89 eV across c and 1.39 eV along c.", "Up to 8 eV, the mean ε₂, smoothed by 0.1 eV, has peaks of 12 at 1.1 eV, 7.7 at 4.6 eV and 9.7 at 6.1 eV.", "Light of 589 nm lies above the direct gap, so the index there is the real part of a complex one, which we haven't tested and which can change fast with the wavelength. The mean index doesn't rise from 656 nm to 486, where it is 2.76 and 2.19, so it has no Abbe number.", "Sunlight (AM1.5G) offers 66.8 mA/cm² above the band gap of 0.44 eV, of which a film 500 nm thick on a mirror, with no reflection at its front, absorbs 52.1 by direct transitions. With only the radiative loss of a perfect absorber with that gap, a film's efficiency would be 8.7%.", "Spin–orbit coupling, which is left out, may take much of so narrow a gap or invert it, which would make this spectrum's edge false.", "The onsets share the error of HSE06's gap. We have no test on a narrow gap among heavy atoms with 4f electrons in the core, and in our tests on 56 compounds of Tl, Pb or Bi, HSE06 without spin–orbit coupling missed the measured gap by 0.5 eV on average, and was usually too wide.", "The remaining notes are on the crystal's structure and ground state.", "The ground state's band edges weren't searched for again with spin–orbit coupling, so its gap with that may be too wide.", "In r²SCAN+rVV10, a gap as narrow as this crystal's is often half the real one, or less."]}, "run_times": {"this_property": ["Our DFT code, HSE06 single point with band energies, 2 runs (5 atoms, 144 k-points): 1.8 min (bands at 2 k-points) and 2.3 min (bands at 6 k-points) on 16 vCPUs (Intel Xeon).", "Our DFT code, r²SCAN+rVV10 single point with independent-particle optics (5 atoms, 243 k-points, 74 bands, k·p interpolation between the k-points): 38 s on 4 vCPUs (Intel Xeon).", "Our DFT code, r²SCAN+rVV10 single point with independent-particle optics (5 atoms, 243 k-points, 1 k-point for the optics, 19 empty bands): 20 s on 4 vCPUs (Intel Xeon).", "Together these used 69 vCPU-minutes."]}}